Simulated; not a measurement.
{"formula": "TlAgMnI4", "space_group": "I-4", "property": "altermagnetism and spin splitting", "method": {"name": "r²SCAN+U+rVV10 (U = 1.7 eV on Mn)", "program": "dft", "known_error": "Its classing of a given order agreed with a second analysis for all 137 antiferromagnets in our tests, so it is as sure as the calculated order and structure."}, "notes": ["In the calculated order, spins are opposed in all of the Mn–Mn pairs at 7.05 Å and in none at 7.82 Å. The real crystal's pattern can be another.", "The values leave out spin–orbit coupling.", "The remaining notes are on the crystal's structure and ground state.", "In our tests on five chlorides and bromides, the gap in r²SCAN with a U was up to 1.5 eV too narrow.", "With spin–orbit coupling a gap in r²SCAN+U+rVV10 is usually too narrow, so it needn't be nearer the real one than the gap without.", "r²SCAN+U+rVV10 can choose the wrong magnetic order, or give one to a crystal that really has none."], "caution": "The crystal's structure or ground state is in some doubt; see the notes after the results.", "structure": {"cell": {"a": 7.822, "c": 8.742}, "sites": [["Tl", "2a", 0, 0, 0], ["Ag", "2b", 0, 0, 0.5], ["Mn", "2c", 0, 0.5, 0.25], ["I", "8g", 0.2064, 0.2269, 0.331]], "relaxed_in": "r²SCAN+U+rVV10 (U = 1.7 eV on Mn)", "starting_structure": "a calculated one from the Alexandria database"}, "values": {"is_altermagnet": false, "largest_spin_moment_within_a_sphere_μB": 4.56}, "ground_state": {"method": "r²SCAN+U+rVV10", "program": "dft", "energy_above_hull_meV_per_atom": 73, "magnetic_order": "antiferromagnetic"}, "notes_on_the_results": {"notes": ["It isn't an altermagnet, since a translation takes one spin's atoms to the other's, which makes the two spins' bands the same at every k-point. None of the orders that were searched is one.", "The remaining notes are on the crystal's structure and ground state.", "The crystal's relaxation moved far from the starting structure.", "The spins lie 7.0 Å or more apart and hardly couple, so they would be paramagnetic at all but the lowest temperatures."]}}